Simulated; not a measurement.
{"formula": "CaCu3Ti4O12", "space_group": "Im-3", "property": "electronic permittivity and Born charges", "method": {"name": "HSE06 perturbation theory, with the ions held, on the structure from r²SCAN, in its magnetic order", "program": "dft", "known_error": "In our tests of HSE06 on 15 magnetic insulators, beside four in which it gave no value or didn't finish, the electronic permittivity was typically 6% from the measured one, and no crystal's mean error was much over 10%, except in two compounds of Eu, whose values were 20 and 51% too high."}, "notes": ["The indices and the reflectance, at normal incidence, hold well below the gap and above the vibrations, and the polarisability is by Clausius and Mossotti's relation.", "Tensors have x along a and y in the plane of a and b, and a Born tensor is that of the atom at its site's listed position, with a row for each direction of the field.", "The structure's stability wasn't tested in HSE06.", "The remaining notes are on the crystal's structure and ground state.", "r²SCAN can choose the wrong magnetic order, or give one to a crystal that really has none."], "caution": "Some of these results are doubtful; see the notes after them.", "structure": {"cell": {"a": 7.387}, "sites": [["Ca", "2a", 0, 0, 0], ["Cu", "6b", 0, 0.5, 0.5], ["Ti", "8c", 0.25, 0.25, 0.25], ["O", "24g", 0, 0.1777, 0.3032]], "relaxed_in": "r²SCAN", "starting_structure": "a measured one from the Crystallography Open Database"}, "values": {"electronic_permittivity": 5.83, "refractive_index": 2.41, "principal_refractive_indices": [2.414, 2.414, 2.414], "birefringence": 0.0, "reflectance_below_the_gap": 0.171, "electronic_polarisability_Å3_per_formula_unit": 29.7, "electronic_permittivity_tensor": [[5.83, 0, 0], [0, 5.83, 0], [0, 0, 5.83]], "born_charges_e": [{"site": "Ca", "mean": 2.44}, {"site": "Cu", "mean": 2.1, "tensor": [[2.63, 0, 0], [0, 1.26, 0], [0, 0, 2.41]]}, {"site": "Ti", "mean": 6.55, "tensor": [[6.55, 0.43, -0.31], [-0.31, 6.55, 0.43], [0.43, -0.31, 6.55]]}, {"site": "O", "mean": -2.91, "tensor": [[-4.8, 0, 0], [0, -1.96, 0.22], [0, 0.45, -1.98]]}]}, "measured": ["The measured electronic permittivity is 6.5 ± 0.5, from 5 to 295 K, by infrared reflectivity, on a single crystal (Kant et al., arXiv:0709.1065, 2007).", "Measured: electronic permittivity 6.5 (perovskite-derived cubic, single crystal, infrared reflectivity fit).", "Measured on CaCu3Ti4O12 (Im-3): refractive index 2.85 (film, at 532 nm)."], "ground_state": {"method": "r²SCAN", "program": "dft", "energy_above_hull_meV_per_atom": 11, "magnetic_order": "antiferromagnetic"}, "notes_on_the_results": {"notes": ["Where the gap without exact exchange is narrow or closed, as it is here, HSE06's electronic permittivity can be far off.", "The remaining notes are on the crystal's structure and ground state.", "Without a U, the gap in r²SCAN of a compound with moments on an open d shell can be several times too narrow."]}, "run_times": {"this_property": ["HSE06 single point (40 atoms, 3×3×3 k-mesh, spin-polarised): 74 s on 16 vCPUs (AMD EPYC).", "HSE06 DFPT permittivity and Born charges with their ground state (40 atoms, 3×3×3 k-mesh, spin-polarised): 9.7 min on 32 vCPUs (AMD EPYC).", "Together these used 5.5 vCPU-hours."]}}